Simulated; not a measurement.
{"material": "amorphous SiO₂/largely crystalline HfO₂ with an oxide layer of 50% In and 50% Nd", "family": "dipole layers between amorphous silica and largely crystalline hafnia", "design": {"dopant": "Nd", "codopant": "In", "share": 50}, "added_cations_1e14_per_cm2": {"In": 3.63, "Nd": 3.63}, "method": "Learned potentials made this structure. NEP89 quenched the two films, and PET-MAD relaxed them, and then, with every mass set to 25 u, melted the middle of the stack at 5000 K, held it at 3200 K for 4.5 ps, cooled it to 1400 K in 9 ps and then to 100 K, and relaxed it. r²SCAN in our DFT code at 500 eV (PAW, Γ point, dipole correction) then relaxed it for up to 12 steps, towards 0.12 eV/Å. Atoms tagged 0 stayed where the potentials put them, and those tagged 2 moved as one body. The undoped stacks' and crystalline oxides' values were calculated beforehand in our DFT code, with the same PAW files. A threshold shift is the vacuum step of a blank, which is the same stack with a layer of HfO₂, less this stack's. The learned potential is poor for open 4f shells, so it melted La in place of Nd, and only the DFT relaxation tells the two apart. There Nd is trivalent, with its 4f electrons held in the core, so their levels are left out of the gap.", "check_against_measurements": "This method missed its check: for six elements, differences between mean shifts were 0.32 V off, where 0.25 was allowed and predicting no change gives 0.44. That supports a large change's direction, and not its size. The other quantities are unchecked. No measured shift was compared for In. No measured shift was compared for Nd.", "limits": "There is no silicon channel, gate metal or fixed charge, and the layer was put at the interface by hand. The potentials have no explicit long-range electrostatics. PET-MAD's energies favour large dipoles more than r²SCAN's do, so it probably exaggerates differences between layers. The slab's free faces can set its gap. The melt's height is fixed by an assumed volume for each oxide, which the added thickness mostly repeats.", "note": "This is one small glass. Its step scatters from glass to glass by 0.6 to 1.2 V, depending on the layer, so only the mean of many is a prediction. A state's shares are as our DFT code divides it among the atoms, and another division would give other shares.", "caution": "Some of these results are doubtful; see the notes after them.", "zero_of_the_shifts": "The blank only adds HfO₂ to HfO₂, which should shift nothing, yet its vacuum step lies 0.26 ± 0.05 V from that of the stack with no layer, for an unknown cause. So the zero of these shifts is unsure by about that much, and those from the blank were mostly more negative than the measured ones.", "threshold_shift_of_all_cells_V": {"mean": -0.443, "standard_error": 0.072, "cells": 127, "mean_from_the_stack_with_no_layer": -0.181}, "r2SCAN": {"vacuum_step_hafnia_less_silica_eV": -1.723, "slab_gap_eV": 3.347, "highest_filled_state_shares": {"O": 0.96, "Si": 0.03, "Hf": 0.0, "In": 0.0, "Nd": 0.01}, "lowest_empty_state_shares": {"O": 0.58, "Si": 0.04, "Hf": 0.04, "In": 0.29, "Nd": 0.05}, "threshold_shift_V": -0.131, "largest_force_left_eV_per_angstrom": 0.083, "dopants": {"In": {"effective_coordination_number": 4.58, "oxygen_bond_angstrom": 2.1, "share_of_its_oxygens_on_Si": 0.69, "share_of_its_oxygens_on_Hf": 0.25}, "Nd": {"effective_coordination_number": 4.74, "oxygen_bond_angstrom": 2.345, "share_of_its_oxygens_on_Si": 0.56, "share_of_its_oxygens_on_Hf": 0.38}}, "Si_O_Si_bridges": 39, "oxygens_on_one_Si": 17, "O_O_bonds": 0}, "structure_from_the_learned_potentials": {"cell_angstrom": [10.5, 10.5, 29.0], "elements": "O O O O O O O O O O Si O O Si O Si O Si Si Si O O Si O Si Si O O O O O O O O O Si Si Si Si O O O O Si Si Si Si O O O O O O Si O Si Si Si O Si Si O O O Si O O O O O O O Hf O O Hf O O O Hf Hf O Hf O Hf Hf Hf Hf O Hf O O Hf O O O Hf Hf Hf O O O O O O O O O O O O Hf Hf O Hf Hf O O O Hf O O Hf O O O O O Hf O O O O O O Hf O O Hf O O O O Hf In O O In O Nd O O In O Nd Nd O In Nd O O O O O", "tags": "00000010100110011001011100111000000101111111001101010010101110101011111111121122221111221121212211222221111222121122121111112121212212212211222211111111111111111111", "positions_angstrom": [[5.554, 1.892, 6.106], [6.562, 4.452, 5.598], [10.26, 9.547, 7.544], [0.335, 1.472, 8.662], [4.855, 10.169, 7.471], [3.696, 0.195, 5.13], [7.86, 5.642, 11.768], [0.95, 10.071, 5.217], [8.04, 0.159, 14.379], [6.982, 8.707, 7.572], [5.445, 3.518, 6.4], [4.867, 9.518, 12.851], [4.657, 1.008, 11.235], [2.313, 3.588, 6.034], [0.058, 5.784, 7.809], [3.401, 7.436, 9.306], [3.201, 3.208, 11.45], [0.138, 5.9, 6.195], [1.889, 1.726, 8.266], [5.427, 10.103, 11.409], [4.656, 7.613, 8.376], [2.374, 5.546, 12.432], [7.819, 7.441, 15.207], [7.689, 3.788, 9.902], [2.177, 0.62, 5.59], [10.296, 10.442, 8.872], [7.924, 8.051, 10.547], [10.269, 2.12, 14.004], [8.706, 3.316, 12.463], [8.821, 9.131, 5.513], [3.919, 3.954, 5.942], [5.776, 3.847, 7.99], [0.394, 7.495, 5.845], [2.238, 0.575, 7.198], [6.264, 9.827, 5.33], [8.241, 9.621, 10.864], [7.304, 8.705, 5.958], [3.165, 1.613, 11.116], [0.923, 5.985, 9.169], [10.322, 4.716, 14.244], [8.795, 10.413, 9.567], [5.759, 7.289, 11.795], [3.209, 7.975, 10.732], [2.028, 4.346, 11.441], [7.601, 5.665, 6.04], [6.919, 4.729, 8.794], [5.48, 3.49, 13.607], [9.351, 9.688, 12.086], [7.612, 5.646, 7.663], [2.281, 6.698, 8.494], [9.173, 5.46, 5.594], [8.424, 8.062, 13.825], [2.057, 3.175, 7.581], [10.387, 9.056, 6.001], [0.781, 9.698, 9.904], [5.102, 0.3, 5.986], [6.99, 6.774, 10.971], [5.566, 8.991, 8.336], [0.248, 6.877, 10.287], [9.067, 9.567, 13.73], [7.593, 4.055, 11.533], [7.103, 7.134, 5.503], [1.595, 4.686, 9.903], [1.957, 2.213, 5.168], [10.164, 3.554, 13.17], [1.336, 4.87, 5.684], [5.494, 9.427, 9.89], [6.324, 5.929, 9.732], [0.763, 3.492, 12.031], [0.115, 9.596, 14.24], [2.817, 1.532, 9.541], [7.018, 10.395, 11.588], [4.761, 3.27, 18.325], [2.623, 4.234, 18.806], [8.298, 6.988, 20.175], [1.335, 7.251, 22.338], [9.49, 9.288, 19.199], [4.445, 4.278, 16.646], [8.335, 5.885, 23.814], [10.085, 4.586, 23.442], [4.838, 2.002, 22.341], [4.838, 5.882, 23.81], [9.958, 5.73, 19.738], [8.31, 1.515, 20.099], [1.384, 2.849, 18.046], [8.3, 8.106, 18.259], [6.583, 9.835, 23.44], [6.588, 4.589, 23.441], [6.741, 4.345, 18.012], [6.41, 0.583, 19.724], [6.584, 8.362, 22.048], [8.304, 4.393, 19.977], [1.334, 2.0, 22.342], [1.276, 6.614, 20.163], [1.334, 8.691, 23.863], [8.333, 0.633, 23.817], [5.008, 8.351, 18.391], [10.341, 0.418, 19.699], [10.083, 9.836, 23.441], [3.086, 3.112, 22.056], [10.086, 3.112, 22.054], [8.332, 8.692, 23.86], [4.839, 3.442, 23.867], [1.207, 3.594, 16.264], [6.823, 9.495, 18.614], [3.317, 7.205, 18.141], [4.823, 1.867, 20.202], [4.832, 0.633, 23.812], [10.085, 8.362, 22.051], [3.085, 8.363, 22.051], [4.62, 9.845, 19.718], [8.335, 7.25, 22.335], [3.159, 5.933, 19.687], [9.569, 6.512, 17.919], [4.834, 7.25, 22.336], [3.086, 4.586, 23.443], [3.229, 1.795, 18.037], [1.336, 5.881, 23.811], [6.177, 3.522, 12.122], [6.613, 5.636, 19.697], [10.332, 4.196, 18.455], [4.384, 2.364, 13.939], [10.107, 5.074, 16.346], [2.606, 0.118, 15.257], [8.336, 3.443, 23.867], [8.786, 3.302, 16.514], [10.082, 5.833, 21.855], [10.109, 1.652, 18.159], [8.335, 2.0, 22.342], [6.485, 1.881, 18.172], [1.335, 3.44, 23.87], [3.078, 0.584, 21.856], [4.916, 7.086, 20.219], [3.085, 5.835, 21.856], [10.081, 0.584, 21.857], [3.064, 0.615, 19.716], [4.835, 8.69, 23.864], [6.582, 0.584, 21.856], [8.347, 2.973, 18.489], [1.584, 10.025, 19.027], [1.332, 0.632, 23.815], [6.587, 5.834, 21.853], [6.588, 3.113, 22.053], [3.084, 9.838, 23.441], [4.824, 7.317, 13.511], [1.395, 1.874, 20.208], [5.019, 5.02, 14.013], [8.381, 2.072, 14.952], [6.5, 6.944, 18.104], [1.1, 8.445, 11.644], [3.162, 7.403, 14.636], [6.684, 3.229, 14.74], [1.332, 0.796, 13.881], [8.325, 8.483, 16.321], [2.097, 8.474, 16.414], [2.607, 5.048, 14.812], [2.155, 0.722, 12.034], [6.274, 5.08, 15.988], [4.787, 0.238, 14.931], [6.201, 7.247, 15.138], [8.26, 5.902, 15.59], [4.409, 9.306, 16.766], [4.879, 4.603, 19.812], [1.088, 6.348, 16.076]]}, "structure_after_r2SCAN": {"cell_angstrom": [10.5, 10.5, 29.0], "elements": "O O O O O O O O O O Si O O Si O Si O Si Si Si O O Si O Si Si O O O O O O O O O Si Si Si Si O O O O Si Si Si Si O O O O O O Si O Si Si Si O Si Si O O O Si O O O O O O O Hf O O Hf O O O Hf Hf O Hf O Hf Hf Hf Hf O Hf O O Hf O O O Hf Hf Hf O O O O O O O O O O O O Hf Hf O Hf Hf O O O Hf O O Hf O O O O O Hf O O O O O O Hf O O Hf O O O O Hf In O O In O Nd O O In O Nd Nd O In Nd O O O O O", "tags": "00000010100110011001011100111000000101111111001101010010101110101011111111121122221111221121212211222221111222121122121111112121212212212211222211111111111111111111", "positions_angstrom": [[5.554, 1.892, 6.106], [6.562, 4.452, 5.598], [10.26, 9.547, 7.544], [0.335, 1.472, 8.662], [4.855, 10.169, 7.471], [3.696, 0.195, 5.13], [7.901, 5.718, 11.729], [0.95, 10.071, 5.217], [8.222, 0.335, 14.202], [6.982, 8.707, 7.572], [5.445, 3.518, 6.4], [4.88, 9.657, 12.795], [4.76, 1.136, 11.178], [2.313, 3.588, 6.034], [0.058, 5.784, 7.809], [3.339, 7.583, 9.255], [3.213, 3.285, 11.334], [0.138, 5.9, 6.195], [1.889, 1.726, 8.266], [5.472, 10.196, 11.352], [4.656, 7.613, 8.376], [2.45, 5.601, 12.373], [7.836, 7.59, 14.979], [7.739, 3.812, 9.881], [2.177, 0.62, 5.59], [10.296, 10.442, 8.872], [7.992, 8.094, 10.406], [10.419, 2.338, 13.82], [8.713, 3.421, 12.464], [8.821, 9.131, 5.513], [3.919, 3.954, 5.942], [5.776, 3.847, 7.99], [0.394, 7.495, 5.845], [2.238, 0.575, 7.198], [6.264, 9.827, 5.33], [8.275, 9.658, 10.768], [7.304, 8.705, 5.958], [3.24, 1.686, 11.049], [0.944, 6.149, 9.113], [10.453, 4.93, 13.996], [8.774, 10.48, 9.48], [5.891, 7.489, 11.724], [3.195, 7.988, 10.737], [2.114, 4.485, 11.286], [7.601, 5.665, 6.04], [6.919, 4.729, 8.794], [5.432, 3.632, 13.499], [9.437, 9.771, 11.931], [7.612, 5.646, 7.663], [2.108, 7.121, 8.399], [9.173, 5.46, 5.594], [8.448, 8.202, 13.605], [2.057, 3.175, 7.581], [10.387, 9.056, 6.001], [0.789, 9.702, 9.888], [5.102, 0.3, 5.986], [7.054, 6.844, 10.897], [5.566, 8.991, 8.336], [0.21, 6.844, 10.329], [9.153, 9.678, 13.566], [7.603, 4.138, 11.488], [7.103, 7.134, 5.503], [1.915, 4.98, 9.743], [1.957, 2.213, 5.168], [10.265, 3.742, 12.956], [1.336, 4.87, 5.684], [5.47, 9.48, 9.866], [6.335, 5.932, 9.737], [0.692, 3.742, 11.667], [0.22, 9.618, 14.039], [2.873, 1.524, 9.492], [7.066, 10.416, 11.526], [4.793, 3.466, 18.084], [2.673, 4.409, 18.577], [8.35, 7.179, 19.915], [1.388, 7.435, 22.064], [9.604, 9.451, 18.911], [4.448, 4.531, 16.446], [8.388, 6.07, 23.54], [10.138, 4.77, 23.169], [4.89, 2.186, 22.068], [4.89, 6.067, 23.537], [10.012, 5.909, 19.465], [8.371, 1.698, 19.819], [1.438, 3.03, 17.778], [8.359, 8.295, 18.014], [6.636, 10.019, 23.166], [6.641, 4.774, 23.167], [6.782, 4.519, 17.762], [6.462, 0.781, 19.453], [6.637, 8.546, 21.775], [8.361, 4.575, 19.704], [1.387, 2.184, 22.069], [1.329, 6.8, 19.895], [1.387, 8.875, 23.59], [8.386, 0.817, 23.544], [5.078, 8.541, 18.14], [10.398, 0.604, 19.416], [10.136, 10.021, 23.168], [3.139, 3.296, 21.783], [10.138, 3.296, 21.781], [8.385, 8.876, 23.587], [4.892, 3.626, 23.594], [1.282, 3.793, 16.018], [6.895, 9.67, 18.401], [3.374, 7.405, 17.888], [4.868, 2.068, 19.938], [4.885, 0.817, 23.539], [10.138, 8.546, 21.777], [3.138, 8.548, 21.777], [4.674, 10.044, 19.451], [8.388, 7.434, 22.062], [3.208, 6.124, 19.417], [9.573, 6.666, 17.664], [4.887, 7.435, 22.063], [3.139, 4.77, 23.17], [3.293, 1.989, 17.769], [1.389, 6.066, 23.538], [6.178, 3.608, 12.041], [6.671, 5.82, 19.436], [10.402, 4.369, 18.209], [4.264, 2.581, 13.828], [10.163, 5.27, 16.093], [2.58, 0.262, 15.176], [8.389, 3.627, 23.594], [8.845, 3.492, 16.241], [10.135, 6.018, 21.582], [10.171, 1.828, 17.877], [8.388, 2.184, 22.069], [6.526, 2.063, 17.908], [1.387, 3.624, 23.597], [3.13, 0.768, 21.583], [4.971, 7.276, 19.954], [3.138, 6.019, 21.583], [10.134, 0.768, 21.584], [3.123, 0.804, 19.438], [4.888, 8.875, 23.59], [6.635, 0.769, 21.583], [8.406, 3.157, 18.203], [1.653, 10.228, 18.717], [1.385, 0.816, 23.542], [6.64, 6.019, 21.58], [6.641, 3.297, 21.78], [3.136, 10.022, 23.168], [4.805, 7.458, 13.337], [1.448, 2.043, 19.939], [5.032, 5.185, 13.853], [8.422, 2.302, 14.628], [6.559, 7.121, 17.845], [1.072, 8.433, 11.622], [3.143, 7.561, 14.44], [6.612, 3.311, 14.638], [1.347, 0.904, 13.76], [8.364, 8.642, 16.077], [2.197, 8.63, 16.213], [2.672, 5.232, 14.689], [2.261, 0.782, 11.972], [6.308, 5.271, 15.774], [4.72, 0.46, 14.744], [6.223, 7.39, 14.949], [8.31, 6.057, 15.327], [4.491, 9.491, 16.529], [4.933, 4.8, 19.564], [1.129, 6.546, 15.905]]}, "notes_on_the_results": {"known_limit": "Where our DFT code holds a lanthanide's 4f shell in the core, it uses pslibrary's PAW files with an added f projector. That projector was set by agreement with VASP, so a repeat in VASP isn't wholly independent. "}, "run_times": ["melt and quench of 2 cells with the learned potential PET-MAD, 64 runs (164 atoms): 2,757 to 4,960 s each on 4 vCPUs (AMD EPYC, Intel Xeon).", "r²SCAN relaxation in our DFT code, 127 runs (164 atoms): 118 to 1,465 s each on 16 vCPUs (AMD EPYC, Intel Xeon).", "HSE06 single point in our DFT code, 4 runs (164 atoms): 840 to 1,235 s each on 16 vCPUs (Intel Xeon)."]}